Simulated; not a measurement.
{"formula": "CaCdSnF6", "space_group": "P312", "property": "refractive index and optical absorption", "method": {"name": "r²SCAN by independent particles, moved to HSE06's gap, without excitons, local fields, phonons or spin–orbit coupling", "program": "dft", "known_error": "In our tests on 54 crystals with direct gaps over 1.2 eV, it missed the refractive index measured below the gap by 3% on average, while Abbe numbers were about a quarter too high, and absorption near the edge was often only half the measured."}, "notes": ["The onsets rest on HSE06's gap, which is too narrow in such halides, and leave out excitons, which lower a real edge and so take back part of that error. In our tests on five, that gap lay from 1.5 eV under the measured edge of absorption to 0.3 above it.", "The remaining notes are on the crystal's structure and ground state.", "The gap of a halide in r²SCAN is typically 25 to 35% too narrow, by our tests."], "structure": {"cell": {"a": 5.939, "c": 4.804}, "sites": [["Ca", "1a", 0, 0, 0], ["Cd", "1c", "1/3", "2/3", 0], ["Sn", "1f", "2/3", "1/3", 0.5], ["F", "6l", 0.0115, 0.3353, 0.2343]], "relaxed_in": "r²SCAN", "starting_structure": "a calculated one from the Alexandria database"}, "values": {"refractive_index_at_long_wavelengths": 1.64, "electronic_permittivity": 2.7, "refractive_index_at_589_nm": 1.68, "refractive_index_at_589_nm_by_polarisation": {"across c": 1.68, "along c": 1.67}, "birefringence_at_long_wavelengths": 0.018, "birefringence_at_589_nm": 0.014, "abbe_number": 26, "onset_of_direct_absorption_at_1_per_μm_eV": 4.55, "onset_above_band_gap_eV": 0.16, "onset_of_direct_absorption_at_10_per_μm_eV": 4.86, "direct_absorption_at_589_nm_per_μm": 0, "efficiency_of_an_ideal_solar_cell_0.5_μm_thick_by_direct_absorption_percent": 0.0}, "ground_state": {"method": "r²SCAN", "program": "dft", "energy_above_hull_meV_per_atom": 127, "magnetic_order": "none"}, "notes_on_the_results": {"notes": ["Every transition is moved up by 0.88 eV, which makes the least direct gap 4.54 eV, as in HSE06. The band gap in HSE06 is 4.39 eV, and without phonons nothing is absorbed between the two.", "The transition across r²SCAN's least direct gap, at A, is allowed: its Kane energy 2|p|²/m is 2.05 eV, as a mean over polarisations (0.00 across c and 6.1 along c).", "Some polarisation reaches 1 per μm at 4.54 eV, and at 4.81 eV all of them do, a spread of 0.27 eV. By axis, it is first reached at 4.81 eV across c and 4.54 eV along c.", "Up to 12 eV, the mean ε₂, smoothed by 0.1 eV, has peaks of 2.8 at 5.3 eV, 2.4 at 6.8 eV and 2.0 at 8.6 eV."]}, "run_times": {"this_property": ["HSE06 single point with band energies (9 atoms, 4×4×4 k-mesh, bands at 3 k-points): 26 s on 16 vCPUs (Intel Xeon).", "r²SCAN single point with independent-particle optics (9 atoms, 150 k-points, 79 bands, k·p interpolation between the k-points): 42 s on 4 vCPUs (Intel Xeon).", "r²SCAN single point with independent-particle optics (9 atoms, 150 k-points, 1 k-point for the optics, 23 empty bands): 26 s on 4 vCPUs (Intel Xeon).", "Together these used 11 vCPU-minutes."]}}